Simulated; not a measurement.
{"formula": "TaPd", "space_group": "P4/nmm", "property": "dilute substitutional solute", "of": {"solute": "Al"}, "method": {"name": "r²SCAN supercell, relaxed in a fixed cell and corrected for its strain", "program": "dft", "known_error": "In pure non-magnetic metals, plain r²SCAN missed 22 measured heats of solution by 0.13 eV on average and up to 0.5, 32 changes of volume by 0.6 Å³ and up to 3.8, with transition metals' the worst, and 18 bindings with a vacancy by 0.07 eV and up to 0.2, and all three heats at saturation were 0.3 to 0.7 eV too high; no compound was checked."}, "notes": ["One atom of Al took the place of one of Ta or Pd in a supercell of 48 atoms that repeats every 9.5 Å, and the atoms were relaxed in the fixed cell. Each of two unlike sites was calculated.", "The values leave out spin–orbit coupling."], "structure": {"origin_choice": 2, "cell": {"a": 3.287, "c": 6.068}, "sites": [["Ta", "2c", 0.25, 0.25, 0.1446], ["Pd", "2c", 0.25, 0.25, 0.6307]], "relaxed_in": "r²SCAN", "starting_structure": "a calculated one from the Materials Project"}, "values": {"replaces": "Ta", "heat_of_solution_from_its_element_eV": -0.92, "chemical_potential_of_the_replaced_atom_for_that_heat_from_its_element_eV": -0.13, "heat_of_solution_at_saturation_eV": 0.32, "change_of_volume_Å3_per_solute_atom": -3.6}, "ground_state": {"method": "r²SCAN", "program": "dft", "energy_above_hull_meV_per_atom": 0, "magnetic_order": "none"}, "notes_on_the_results": {"notes": ["Its heat of solution on Ta is −0.92 eV, counted from fcc Al (space group Fm-3m), so dissolving it gives off heat. That is for the growth of the host that favours the solute most, with a chemical potential, counted from the element at 0 K, of −0.13 eV for Ta, in equilibrium with solid TaPd₂ from the Materials Project. The heat would be −0.20 eV on Pd, in the growth that favours each. So those differences needn't be site preferences. The Al prefers the site of Ta to that of Pd by 0.78 eV where the host is grown poorest in Ta, and the site of Ta to that of Pd by 0.64 eV where it is poorest in Pd. At saturation the heat on Ta is 0.32 eV, with chemical potentials, counted from the elements at 0 K, of −1.15 eV for Al and −0.04 eV for Ta, in equilibrium with solid PdAl from the Materials Project. The higher the heat at saturation, the less dissolves.", "With the Al on Ta, relaxing moves the nearest atoms: 6 Pd by under 0.01 Å on average; 4 Ta by 0.03 Å inwards. The Al ends 0.09 Å off the site, and as nearest neighbours has 6 Pd at 2.63 to 3.24 Å and 4 Ta at 2.94 Å. By the cell's stress and the host's bulk modulus, each atom of Al would shrink the crystal by 3.6 Å³, or 22% of a mean atom's volume. This state has no moments, and no run started with one on the solute.", "On Pd the Al would change the volume by +0.5 Å³, and has 4 Pd at 2.64 Å and 6 Ta at 2.79 to 3.08 Å.", "No site between the atoms was calculated. Each cell was relaxed again after the Al had been pushed 0.3 Å off its place, so that no symmetry could hold it. That gained no more than 0.02 eV. A lower form may still have been missed. Zero-point motion and the entropy of vibrations are left out."]}, "run_times": {"this_property": ["Choice of a supercell: 3 s on 16 vCPUs (AMD EPYC).", "r²SCAN single point (4 atoms, 2,160 k-points): 37 s on 4 vCPUs (AMD EPYC 9R45).", "r²SCAN single point, 6 runs: from 19 s (4 atoms, 2,160 k-points) to 2.6 min (48 atoms, 180 k-points) on 16 vCPUs (AMD EPYC), summing to 7.5 min.", "r²SCAN relaxation in a fixed cell, 6 runs (48 atoms, 24 k-points): from 45 s (4 steps) to 71 s (5 steps) on 16 vCPUs (AMD EPYC), summing to 6.1 min.", "Together these used 3.7 vCPU-hours.", "Its runs, timed or not, include those on the perfect crystal, but not any shared ones behind its elements' energies and its competing phases."]}}